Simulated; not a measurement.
{"property": "capture of carriers at a defect's level", "host": "wurtzite GaN", "formula": "GaN", "space_group": "P6_3mc", "defect": "a vacancy of Ga", "symbol": "v_Ga", "level": "(-1/-2)", "series": ["Capture at the levels of v_Ga in wurtzite GaN", "Capture at the (-1/-2) level of v_Ga in wurtzite GaN, alone and with a neighbouring defect", "Capture at the (-1/-2) level of defects on a site of Ga in wurtzite GaN", "Capture at the (-1/-2) level of a vacancy on a cation's site, in several hosts"], "method": "Every value is calculated by DFT, and not measured, in our plane-wave PAW DFT code. Each is under its method's name: the screened hybrid HSE06; DD-r²SCAN, which is r²SCAN with a share of 1/ε∞ = 0.184 of unscreened exact exchange; the middle-range hybrid HISS; or plain r²SCAN, whose gap is too narrow. The cell has 156 sites, on r²SCAN's lattice, with one mean-value k-point and smooth cutoffs centred on 480 eV (HSE06 and HISS) and 510 eV (DD-r²SCAN and r²SCAN). Each charge's start came from a search of many sites, shapes and spins in r²SCAN and HSE06, on an earlier build. HSE06 relaxed those starts. To find two states that a downhill path joins, one charge's structure is then given the other charge and relaxed. Each method relaxed both states at those spins, and followed each along the line through the minima, with closed shells kept unpolarised. Lower electronic states were searched for at both minima's structures, and not at the other points. The points take a looser SCF tolerance than the default, which moved a test's energy by under 0.2 meV. Where the carrier leaves its orbital on the defect, the difference of the two curves is extended as a straight line. Levels have Kumagai and Oba's correction (Phys. Rev. B 89, 195205), and count from that method's own band edges. The ions beyond the cell are added, as a second vibration that a point charge displaces, to the relaxation energies, Huang–Rhys factors, light, barriers and cross-sections. Cross-sections follow Alkauskas, Yan and Van de Walle (Phys. Rev. B 90, 075202), on each method's anharmonic curves. All take HSE06's electron–phonon coupling with the bands within 26 meV of the edge, uncorrected for the cell's charge, and a point charge's Sommerfeld factor at HSE06's harmonic mean mass. That analysis is by our own code. There is no spin–orbit coupling, dispersion term, vibrational entropy or narrowing of the gap by vibrations.", "lab_check": {"result": "This kind missed most of the marks that were set before it was compared with measurements. Only its levels passed. The figures are HSE06's, mostly for Si, Ge and GaN, and no gate oxide or silicon nitride was checked.", "levels": "Passed in HSE06 and DD-r²SCAN, and missed in the other two. 55 of 57 were found, and missed by 0.13 eV on average (10% of the gap), and by up to 0.67. DD-r²SCAN's missed by 0.13, HISS's by 0.18 and r²SCAN's by 0.28. Differences within a host missed by 0.14 eV, which is 90% of their mean size, though those over 0.2 eV had the right sign in 93% of pairs. The only three in oxides (Ga₂O₃ and ZnO) were all about 0.4 eV too shallow (34 to 71% of their depth). HSE06's gaps of GaN and AlN are 8% too narrow, and the other hybrids' 5 to 16% too wide. Oxides' gaps may be further off.", "relaxation_energies": "Missed. 20 were too large by 0.17 eV on average (53% of the measured mean), as an offset and not a factor, and the other hybrids' were larger still. In GaN about 0.07 eV of that comes from how the measured ones are defined. Changes within a host were good to 28%, and those over 0.1 eV had the right sign in 96% of pairs. Ten phonon energies were 37% too low, largely as they leave out the ions beyond the cell.", "light": "Missed. All 16 energies were too low, by 0.45 eV on average (17%; DD-r²SCAN's missed by 12% and HISS's by 11%) and by up to 1.3 in ZnO, though changes over 0.2 eV within a host all had the right sign. Ten widths in GaN were within 11% on average, but their order was unreliable.", "cross_sections": "Missed badly. 30 of 44 got a value. The 16 that release under three times their relaxation energy were off by a median factor of 10, and by up to 10⁵. The other 14 were off by a median factor of about 6,000, and by up to 10¹⁰ or more, nearly all too low, as were all 7 at attractive centres.", "barriers": "Missed. The cross-sections' own had a value for only 11, which missed by 0.02 eV on average, or as much as their size. Of the 16 classical barriers on the curves, 8 were under 0.1 eV, and the rest were 0.12 to 2.3 eV. So a high barrier or a small cross-section here doesn't show that the real capture is slow."}, "known_error": "A random sample, of 69 levels of 25 defects, was repeated in HSE06 in a cell about twice as large, at one k-point. In gaps over 2 eV the levels moved by 0.3% of the gap on average, the relaxation energies by 1.5% of their mean and the barriers by 5% of theirs. In narrower gaps those were 1.3%, 7% and 27%, the last mostly in a few cases. Cross-sections typically moved under twofold, but at worst by over 10⁵ (in Ge). By the later, fuller set of those repeats, about one in nine distances between the minima, and one in seven Huang–Rhys factors, moved by 10% or more. Searching 26 crossings in all coordinates changed their barriers by about 20% of their mean, and lowered 5 by over 0.1 eV. In a small cell, VASP's HSE06 repeated 172 sums of the two relaxation energies to 0.3% of their mean in the wider gaps, and to 0.5% in the narrower. In one more it ended in another electronic state, and was 55% higher. A barrier that rests on an extended curve is rough. Searching 61 defects again, with three times the random moves, found a lower state at 7 of their 183 stable charges (4%).", "definitions": "Q is the mass-weighted distance along the straight line from the higher charge's minimum (x = 0) to the lower's (x = 1). A charge's relaxation energy is its energy at the other's structure above its own minimum. Its phonon energy is from the cell's curvature along Q about that minimum, and its Huang–Rhys factor counts the phonons in its relaxation. A barrier on the curves is the least classical energy at which the two states meet, with the carrier at its band's edge. Tunnelling or a crossing off the line can make a real activation energy far lower, and a repulsive centre's field adds to it. Marcus's is (released − λ)²/4λ, for the mean relaxation energy λ, where the two are within twofold. A capture is inverted if it releases more than the final charge's relaxation energy. Light's energies are vertical ones, between the level and that band's edge. They're given where they lie in the gap and both charges keep the carrier on the defect, and don't show that it glows. A width is at half height, for a Gaussian. It takes one vibration along the line for all those in the cell, and so is narrower than they would give wherever soft and stiff ones both take part. A cross-section is for direct capture by many phonons alone, into one final structure, and is the coefficient over √(3kT/m), with the density-of-states mass. It leaves out capture through excited or hydrogen-like states, other vibrations, Auger capture and light, so a real one can be far larger. The carrier is taken to be in its band, though many oxides trap holes by themselves. A host's atom between the sites, with an empty site beside it, has sometimes just swung aside by about 1 Å, with its bonds whole. A small v is a vacancy.", "notes_with_values_in_HSE06_unless_they_name_another_method": ["Some of these results are doubtful; see the notes after them."], "band_gap_eV": {"HSE06": 3.21, "DD-r²SCAN": 3.69, "HISS": 4.06, "r²SCAN": 2.36}, "level_above_valence_band_eV": {"HSE06": 1.83, "DD-r²SCAN": 2.12, "HISS": 2.26, "r²SCAN": 1.36}, "distance_between_the_minima_u½Å": {"HSE06": 1.67, "DD-r²SCAN": 1.69, "HISS": 1.74, "r²SCAN": 1.32}, "longest_move_of_an_atom_Å": {"HSE06": 0.1, "DD-r²SCAN": 0.11, "HISS": 0.11, "r²SCAN": 0.08}, "part_of_each_relaxation_energy_from_ions_beyond_the_cell_eV": 0.14, "states": [{"charge": -1, "net_spin_μB": 2, "structure_in_HSE06": "A 4-fold site of Ga is empty.", "relaxation_energy_eV": {"HSE06": 0.52, "DD-r²SCAN": 0.58, "HISS": 0.69, "r²SCAN": 0.33}, "phonon_energy_meV": {"HSE06": 35, "DD-r²SCAN": 37, "HISS": 39, "r²SCAN": 33}, "Huang_Rhys_factor": {"HSE06": 12.0, "DD-r²SCAN": 13.0, "HISS": 16.0, "r²SCAN": 7.2}}, {"charge": -2, "net_spin_μB": 1, "structure_in_HSE06": "A 4-fold site of Ga is empty.", "relaxation_energy_eV": {"HSE06": 0.57, "DD-r²SCAN": 0.64, "HISS": 0.73, "r²SCAN": 0.34}, "phonon_energy_meV": {"HSE06": 39, "DD-r²SCAN": 40, "HISS": 41, "r²SCAN": 36}, "Huang_Rhys_factor": {"HSE06": 13.0, "DD-r²SCAN": 14.0, "HISS": 16.0, "r²SCAN": 6.9}}], "electron_capture": {"reaction": "v_Ga(-1) + e⁻ → v_Ga(-2)", "centre": "repulsive", "energy_released_eV": {"HSE06": 1.39, "DD-r²SCAN": 1.57, "HISS": 1.8, "r²SCAN": 1.0}, "barrier_rests_on_an_extended_curve_in": "HSE06, DD-r²SCAN and HISS", "barrier_on_the_curves_eV": {"HSE06": "0.3 to 0.5, by where the extension begins"}, "Marcus's_barrier_eV": {"HSE06": 0.32, "DD-r²SCAN": 0.38, "HISS": 0.41, "r²SCAN": 0.33}, "emitted_light_eV": {"HSE06": 0.81, "DD-r²SCAN": 0.93, "HISS": 1.06, "r²SCAN": 0.66}, "its_width_at_0_K_eV": {"DD-r²SCAN": 0.41, "HISS": 0.45, "r²SCAN": 0.31}, "absorbed_light_that_frees_the_carrier_eV": {"HSE06": 1.91, "DD-r²SCAN": 2.15, "HISS": 2.49, "r²SCAN": 1.33}, "doubts_on_the_cross_section": "The coupling is that of one of several orbitals of nearly the same energy, so the carrier's own may differ.", "direct_multiphonon_cross_section_at_300_K_cm²": {"DD-r²SCAN": 7.4e-23, "HISS": 2.6e-23, "r²SCAN": 7.7e-23}, "its_range_among_the_hybrids_in_decades": 0.5, "in_HSE06": {"coupling_eV_per_u½Å": 0.0009, "coupling_taken_at": "v_Ga(-2)", "Sommerfeld_factor_at_300_K": 0.034}}, "hole_capture": {"reaction": "v_Ga(-2) + h⁺ → v_Ga(-1)", "centre": "attractive", "energy_released_eV": {"HSE06": 1.83, "DD-r²SCAN": 2.12, "HISS": 2.26, "r²SCAN": 1.36}, "barrier_rests_on_an_extended_curve_in": "HSE06, DD-r²SCAN, HISS and r²SCAN", "Marcus's_barrier_eV": {"HSE06": 0.75, "DD-r²SCAN": 0.94, "HISS": 0.84, "r²SCAN": 0.8}, "emitted_light_eV": {"HSE06": 1.31, "DD-r²SCAN": 1.54, "HISS": 1.57, "r²SCAN": 1.04}, "its_width_at_0_K_eV": {"HSE06": 0.34, "DD-r²SCAN": 0.37, "HISS": 0.43, "r²SCAN": 0.3}, "absorbed_light_that_frees_the_carrier_eV": {"HSE06": 2.4, "DD-r²SCAN": 2.76, "HISS": 2.99, "r²SCAN": 1.7}, "doubts_on_the_cross_section": "In HSE06 the capture releases over three times its relaxation energy, where one vibration gives far too little, and other routes usually take over. The coupling is that of one of several orbitals of nearly the same energy, so the carrier's own may differ. An attractive centre often captures much faster through its hydrogen-like states.", "direct_multiphonon_cross_section_at_300_K_cm²": {"HSE06": 2.9e-21, "DD-r²SCAN": 1.7e-22, "HISS": 2.3e-21, "r²SCAN": 7.3e-20}, "its_range_among_the_hybrids_in_decades": 1.2, "in_HSE06": {"coupling_eV_per_u½Å": 0.056, "coupling_taken_at": "v_Ga(-2)", "Sommerfeld_factor_at_300_K": 23.0, "coefficient_at_300_K_cm³_per_s": 2.9e-14, "cross_section_cm²": {"150 K": 1.2e-21, "450 K": 1.3e-20}, "its_activation_energy_near_300_K_eV": 0.07}}, "agreement_between_methods": {"the_level_lies": {"in the gap's upper half": "HSE06, DD-r²SCAN, HISS and r²SCAN"}, "the_lower_barrier_on_the_curves_is": {"the electron's": "DD-r²SCAN, HISS and r²SCAN"}, "the_electron's_capture_is": {"inverted": "HSE06, DD-r²SCAN, HISS and r²SCAN"}, "the_hole's_capture_is": {"inverted": "HSE06, DD-r²SCAN, HISS and r²SCAN"}, "range_of_λ_among_the_hybrids_as_percent_of_its_mean": 26}, "atoms_in_HSE06": {"orbital_that_takes_the_carrier": "By Löwdin's projections at x = 0.5 and one k-point, which can make like atoms differ, it has 63% on N3 (mostly p), 6% on N1 (mostly p) and 6% on N2 (mostly p), and 4% on the half of the atoms that is furthest from the defect.", "bonds_and_near_distances_that_change_most_Å_from_-1_to_-2": ["Ga2–N3 1.932 → 1.851", "N3–N4 3.616 → 3.540", "Ga3–N3 1.922 → 1.845", "N3–Ga1 1.923 → 1.852", "N2–N1 3.402 → 3.467", "N4–N2 3.486 → 3.535", "Ga2–N5 1.923 → 1.964", "Ga1–N7 1.961 → 1.998", "Ga1–N6 1.928 → 1.961"], "shortest_distances_between_a_vacancy's_neighbours_Å": ["N–N 3.40 → 3.47 (3.18 in the perfect crystal)", "N–N 3.49 → 3.46 (3.18 in the perfect crystal)", "N–N 3.50 → 3.48 (3.18 in the perfect crystal)", "N–N 3.49 → 3.53 (3.18 in the perfect crystal)", "N–N 3.50 → 3.54 (3.18 in the perfect crystal)", "N–N 3.62 → 3.54 (3.18 in the perfect crystal)"], "columns": "atom | place at x = 0, in Å from the defect's middle | move to x = 1, in Å | moments at x = 0 and 1, in μB | Bader charges likewise", "nearest_atoms": ["N1 | 0.00 1.95 -0.69 | 0.02 0.04 0.00 | 0.06 0.02 | -1.64 -1.66", "N2 | 0.00 -0.03 2.08 | 0.01 0.01 0.06 | 0.06 0.02 | -1.64 -1.66", "N3 | -1.81 -1.04 -0.73 | 0.09 0.03 0.03 | 0.74 0.02 | -1.22 -1.66", "N4 | 1.81 -1.05 -0.72 | 0.01 0.00 0.00 | 0.74 0.75 | -1.22 -1.21", "Ga1 | -3.20 0.04 0.03 | 0.07 -0.06 -0.04 | 0.02 0.00 | 1.70 1.69", "Ga2 | -1.58 -0.91 -2.64 | -0.01 -0.01 0.10 | 0.03 0.00 | 1.70 1.68", "Ga3 | -1.58 -2.79 0.03 | -0.02 0.08 -0.04 | 0.03 0.00 | 1.69 1.69", "N5 | 0.00 0.01 -3.24 | -0.01 0.00 0.00 | 0.01 0.01 | -1.67 -1.68", "N6 | -3.19 1.85 -0.64 | 0.00 -0.01 0.00 | 0.00 0.00 | -1.69 -1.69", "N7 | -4.78 -0.92 -0.64 | -0.02 0.00 0.00 | 0.03 0.00 | -1.68 -1.69"]}, "curves_in_HSE06": {"columns": "x | Q in u½Å | the cell's energy in eV above its own minimum, of v_Ga(-1) | of v_Ga(-2). Brackets mark a point that the curve leaves out, as one charge's electrons are changing their state there or before it, and a dash one that wasn't obtained.", "points": ["-2.53 | -4.21 | 2.586 | –", "-1.84 | -3.06 | 1.391 | –", "-1.19 | -1.99 | 0.597 | –", "-0.58 | -0.97 | 0.143 | (0.666)", "0.00 | 0.00 | 0.000 | (0.430)", "0.25 | 0.42 | 0.025 | 0.262", "0.50 | 0.83 | 0.101 | 0.120", "0.75 | 1.25 | 0.222 | 0.030", "1.00 | 1.67 | 0.379 | 0.000", "1.54 | 2.56 | (0.593) | 0.147", "2.08 | 3.46 | – | 0.608", "2.63 | 4.37 | – | 1.406", "3.19 | 5.32 | – | 2.605"]}, "host_crystal": {"primitive_cell_Å": ["3.1839 0.0000 0.0000", "-1.5920 2.7574 0.0000", "0.0000 0.0000 5.1846"], "supercell_matrix": [[3, -1, 1], [-2, -3, 2], [1, -2, -2]], "nearest_image_Å": 12.6, "means_over_directions_in_r²SCAN": {"optical_permittivity": 5.43, "static_permittivity": 9.95, "mean_longitudinal_optical_phonon_meV": 91}, "masses_of_one_band_and_valley_in_HSE06": {"electron": {"density_of_states": 0.2, "harmonic_mean": 0.2}, "hole": {"density_of_states": 1.4, "harmonic_mean": 0.51}}}, "notes_on_the_results": {"notes_with_values_in_HSE06_unless_they_name_another_method": ["In HSE06 the range of the electron's barrier includes an extension from a point at which two orbitals seem to mix, which tends to be too high.", "In HSE06 the carrier changes its orbital on the defect between the minima. The curves keep to one orbital, so barriers beyond that change are less sure.", "In r²SCAN the carrier moves to other atoms on the way to the conduction band, and the curves follow it. Its first orbital might give a lower barrier."]}, "run_times": ["HSE06 relaxation and search for lower electronic states in our DFT code (155 atoms): 23 s on one H200.", "HSE06 relaxation and search for lower electronic states in our DFT code, 2 runs (155 atoms): 24 to 35 s each on one H100.", "HSE06 in our DFT code: both charges' relaxations, the points of both curves, and the searches for lower electronic states (155 atoms): 178 s on one H200.", "HSE06 relaxation of the perfect supercell, and band edges in the primitive cell, in our DFT code (156 atoms): 19 s on one H200.", "HSE06 electron–phonon couplings with the band edges in our DFT code (155 atoms): 135 s on one H200.", "DD-r²SCAN in our DFT code: both charges' relaxations, the points of both curves, and the searches for lower electronic states (155 atoms): 232 s on one H200.", "DD-r²SCAN relaxation of the perfect supercell, and band edges in the primitive cell, in our DFT code (156 atoms): 17 s on one H200.", "HISS in our DFT code: both charges' relaxations, the points of both curves, and the searches for lower electronic states (155 atoms): 298 s on one H200.", "HISS relaxation of the perfect supercell, and band edges in the primitive cell, in our DFT code (156 atoms): 28 s on one H200.", "r²SCAN in our DFT code: both charges' relaxations, the points of both curves, and the searches for lower electronic states (155 atoms): 784 s on 32 vCPUs (AMD EPYC).", "r²SCAN relaxation of the perfect supercell, and band edges in the primitive cell, in our DFT code (156 atoms): 12 s on one H200."]}